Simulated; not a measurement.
{"formula": "Cs2KMnF6", "space_group": "Fm-3m", "property": "relaxed structure and ground state", "method": {"name": "rVV10", "program": "VASP 6.6.1", "in_general": "The crystal is relaxed with density functional theory in VASP, a plane-wave PAW code, using rVV10, a nonlocal van der Waals functional, with spin. DFT starts from a learned potential's guess (PET-MAD or PET-OMat) where that lies near the starting structure, and from the starting structure too where the guess goes far. A few collinear magnetic orders are tried wherever a moment survives, and the relaxation keeps the starting symmetry unless such an order lowers it. All this is at 0 K, for perfectly ordered crystals, without zero-point energy, spin–orbit coupling or a Hubbard U. VASP gives the energies, forces and stresses, and our own optimiser moves the atoms and the cell, with the stress corrected for the finite cutoff.", "caveats": ["This functional's exchange is a GGA's, which makes a magnetic insulator's gap far too narrow, or closes it. In our test rev-vdW-DF2 gave NiCl₂ 1.0 eV, where HSE06 gave 4.2."]}, "notes": ["This functional's exchange is a GGA's, which makes a magnetic insulator's gap far too narrow, or closes it. In our test rev-vdW-DF2 gave NiCl₂ 1.0 eV, where HSE06 gave 4.2."], "caution": "Some of these results are doubtful; see the notes after them.", "values": {"volume_Å3_per_atom": 18.47, "density_g_per_cm3": 4.26, "formation_energy_eV_per_atom": -2.889, "band_gap_eV": 0.4, "least_direct_gap_eV": 0.48, "magnetic_order": "ferromagnetic", "net_spin_moment_μB_per_formula_unit": 4.0, "largest_atomic_spin_moment_μB": 3.16}, "structure": {"cell": {"a": 9.04}, "sites": [["Cs", "8c", 0.25, 0.25, 0.25], ["K", "4a", 0, 0, 0], ["Mn", "4b", 0.5, 0.5, 0.5], ["F", "24e", 0.2824, 0, 0]], "relaxed_in": "rVV10", "starting_structure": "a calculated one from the Materials Project", "before_relaxation": {"space_group": "Fm-3m", "cell": {"a": 9.218}, "sites": [["Cs", "8c", 0.25, 0.25, 0.25], ["K", "4a", 0, 0, 0], ["Mn", "4b", 0.5, 0.5, 0.5], ["F", "24e", 0.2842, 0, 0]]}}, "notes_on_the_results": {"notes": ["Relaxed Cs₂KMnF₆: space group Fm-3m, 10 atoms in the primitive cell, 18.47 Å³ per atom, 4.26 g/cm³", "Neighbours: Cs has 12 F at 3.21 Å [CsF₁₂ cuboctahedron]. K has 6 F at 2.55 Å [KF₆ octahedron]. Mn has 6 F at 1.97 Å [MnF₆ octahedron]. F has 1 Mn at 1.97 Å, 1 K at 2.55 Å and 4 Cs at 3.21 Å. The shortest Cs–K distance is 3.91 Å and Cs–Mn 3.91 Å.", "Formation energy: −2.889 eV per atom, from bcc Cs (space group Im-3m), bcc K (space group Im-3m), antiferromagnetic γ-Mn (space group I4/mmm, not its usual form) and F₂ molecules.", "Magnetism: undecided, since the lowest states are too close to rank with confidence. One has opposed spins and no net moment, and the results here are for another, which is ferromagnetic, with a net moment of 4.00 μB per formula unit (μ₀M = 0.253 T). The moments within atomic spheres, whose radii are about 0.4 of each atom's shortest bond and so grow with it, are Mn 3.16; F 0.06 and 0.02 μB.", "No state is clearly lower than this one, of those found from 14 collinear starts. On one structure close to the final one, rougher runs with fewer k-points give the states these energies in meV per Mn, by the share of Mn–Mn pairs that are opposed: all at 6.35 Å, −8.1; half at 6.35 Å, −3.2; parallel, 0. With each relaxed and with the full k-points, the best other state lies 0.2 meV per Mn lower. That is within these runs' error, and here parallel spins are shown.", "The starting symmetry leaves electrons in a partly filled degenerate level, so strains that split it were tried too, and led to this state.", "That distortion strains the crystal by up to 2.4% and shifts atoms by up to 0.06 Å, which is averaged out in the structure above. Before that averaging, Mn has 6 F (2 at 1.86 and 4 at 2.02 Å).", "Band gap (rVV10): 0.40 eV, indirect, from L to X. Both edges belong to the majority spin. The least direct gap within one spin is 0.48 eV, at X."]}, "run_times": {"this_calculation": ["The learned potential PET-OMat, first guess at the structure, which DFT may not use (10 atoms): 10 s on 4 vCPUs (Intel Xeon).", "VASP, rVV10 single point, 13 runs (10 atoms): from 27 s (4×4×4 k-mesh, light settings) to 2.7 min (7×7×7 k-mesh, spin-polarised) on 16 vCPUs, summing to 16 min.", "VASP, rVV10 single point, 7 runs (20 atoms, spin-polarised): from 92 s (32 k-points, light settings) to 3.9 min (64 k-points) on 32 vCPUs, summing to 17 min.", "The learned potential PET-OMat, finite-difference Hessian to precondition DFT's relaxation, 6 runs: from 9 s to 12 s (both of those: 10 atoms) on 4 vCPUs (AMD EPYC), summing to 59 s.", "VASP, rVV10 relaxation, 5 runs (10 atoms, spin-polarised): from 6.4 min (7×7×7 k-mesh, 4 steps) to 15 min (5×5×5 k-mesh, 7 steps) on 16 vCPUs, summing to 45 min.", "VASP, rVV10 relaxation (20 atoms, 36 k-points, spin-polarised, 3 steps): 18 min on 32 vCPUs (AMD EPYC).", "VASP, rVV10 single point with band energies (10 atoms, 5×5×5 k-mesh, bands at 92 k-points, spin-polarised): 4.1 min on 16 vCPUs (AMD EPYC).", "Together these used 36 vCPU-hours."]}}